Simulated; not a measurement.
{"formula": "YZr5Si5O20(PO4)", "space_group": "C222", "property": "relaxed structure and formation energy", "method": {"name": "r²SCAN", "program": "dft", "known_error": "On oxides and halides in our tests, it missed measured formation enthalpies by 0.07 eV per atom and volumes by 1% on average. Its competing phases and elements may have used any of our builds. Put on one zero, their energies agreed within 0.13 meV per atom in nine of ten, but about one magnetic run in fifty ended in another state."}, "notes": ["A learned potential took the relaxation's first steps, and DFT finished it. No distortion of lower symmetry was looked for, except any that an order of spins or orbitals brings, so the crystal may be unstable against one.", "The hull is built from a list of measured and predicted phases of these elements, in the same method. Most of those were relaxed by a learned potential and then loosely by DFT, which in a few left the potential's cell as it was.", "In our tests the cohesive energies of 22 transition metals missed by 0.4 eV per atom on average, and a compound carries its elements' errors in proportion.", "A label such as Zr1 counts that element's sites, in the structure's order.", "Our list of phases has no other structure of this formula, so none was compared.", "The relaxed crystal is itself among the listed phases, one from the Materials Project.", "The gap in r²SCAN is typically 20 to 30% too narrow, by our tests."], "caution": "Some of these results are doubtful; see the notes after them.", "structure": {"cell": {"a": 5.97, "b": 9.443, "c": 28.424}, "sites": [["Y", "4k", 0.25, 0.25, 0.5861], ["Zr", "2a", 0, 0, 0], ["Zr", "2c", 0.5, 0, 0.5], ["Zr", "4i", 0, 0, 0.3281], ["Zr", "4j", 0, 0.5, 0.1643], ["Zr", "4k", 0.25, 0.25, 0.2461], ["Zr", "4k", 0.25, 0.25, 0.9179], ["Si", "2b", 0, 0.5, 0], ["Si", "2d", 0, 0, 0.5], ["Si", "4i", 0, 0, 0.164], ["Si", "4j", 0, 0.5, 0.3279], ["Si", "4k", 0.25, 0.25, 0.0821], ["Si", "4k", 0.25, 0.25, 0.7533], ["P", "4k", 0.25, 0.25, 0.4145], ["O", "8l", 0.0703, 0.1577, 0.7231], ["O", "8l", 0.0707, 0.1583, 0.0518], ["O", "8l", 0.0707, 0.3417, 0.1124], ["O", "8l", 0.0715, 0.3415, 0.7838], ["O", "8l", 0.0909, 0.3405, 0.4448], ["O", "8l", 0.0921, 0.1597, 0.3841], ["O", "8l", 0.1783, 0.4061, 0.2976], ["O", "8l", 0.1792, 0.0916, 0.1943], ["O", "8l", 0.1795, 0.0917, 0.8662], ["O", "8l", 0.1793, 0.4083, 0.9697], ["O", "8l", 0.186, 0.0892, 0.5298], ["O", "8l", 0.1864, 0.4131, 0.6425]], "relaxed_in": "r²SCAN", "before_relaxation": {"source": "a calculated one from the Materials Project", "space_group": "C222", "cell": {"a": 6.021, "b": 9.562, "c": 28.773}, "sites": [["Y", "4k", 0.25, 0.25, 0.5859], ["Zr", "2a", 0, 0, 0], ["Zr", "2c", 0.5, 0, 0.5], ["Zr", "4i", 0, 0, 0.3286], ["Zr", "4j", 0, 0.5, 0.1647], ["Zr", "4k", 0.25, 0.25, 0.2466], ["Zr", "4k", 0.25, 0.25, 0.9177], ["Si", "2b", 0, 0.5, 0], ["Si", "2d", 0, 0, 0.5], ["Si", "4i", 0, 0, 0.1645], ["Si", "4j", 0, 0.5, 0.3285], ["Si", "4k", 0.25, 0.25, 0.0824], ["Si", "4k", 0.25, 0.25, 0.7527], ["P", "4k", 0.25, 0.25, 0.4149], ["O", "8l", 0.0694, 0.1583, 0.7226], ["O", "8l", 0.0698, 0.1587, 0.0522], ["O", "8l", 0.0698, 0.3412, 0.1126], ["O", "8l", 0.0706, 0.3412, 0.783], ["O", "8l", 0.0903, 0.3399, 0.445], ["O", "8l", 0.0917, 0.1601, 0.3847], ["O", "8l", 0.1794, 0.4066, 0.2983], ["O", "8l", 0.18, 0.0911, 0.1947], ["O", "8l", 0.1805, 0.0913, 0.8655], ["O", "8l", 0.1803, 0.4087, 0.9698], ["O", "8l", 0.1863, 0.089, 0.5297], ["O", "8l", 0.1867, 0.4132, 0.6419]]}}, "values": {"formation_energy_eV_per_atom": -3.384, "energy_above_hull_meV_per_atom": 18, "cohesive_energy_eV_per_atom": 6.93, "band_gap_eV": 4.59, "density_g_per_cm3": 4.56, "volume_Å3_per_atom": 11.13, "magnetic_order": "none", "dimensions_of_bonding": 3, "is_polar": false, "nearest_neighbours_Å": {"P–O": 1.54, "Si–O": 1.62, "Zr–O": 2.12, "Y–O": 2.24}, "neighbours": {"Y": "8 O at 2.24 to 2.38 Å", "Zr1, Zr3, Zr4, Zr5 and Zr6": "8 O at 2.12 to 2.29 Å", "Zr2": "8 O (4 at 2.22 and 4 at 2.24 Å) [ZrO₈ triangular dodecahedron]", "Si1, Si2, Si3, Si4, Si5 and Si6": "4 O at 1.62 to 1.63 Å [SiO₄ tetrahedron, angles 94 to 118°]", "P": "4 O at 1.54 Å", "O1, O2, O3, O4, O7, O8, O9 and O10": "1 Si at 1.62 to 1.63 Å and 2 Zr at 2.12 to 2.29 Å", "O5 and O6": "1 P at 1.54 Å, 1 Zr at 2.24 to 2.26 Å and 1 Y at 2.37 to 2.38 Å", "O11 and O12": "1 Si at 1.62 to 1.63 Å, 1 Zr at 2.21 to 2.22 Å and 1 Y at 2.24 to 2.25 Å"}, "shortest_distances_of_other_pairs_Å": {"Zr–Si": 2.98, "Si–Si": 3.62, "Zr–Zr": 3.63, "Y–Zr": 3.71, "Y–Si": 3.71}, "lowest_mixture_of_other_formulas": [{"formula": "ZrSiO4", "space_group": "I4_1/amd", "share_of_atoms": 0.833, "formation_energy_eV_per_atom": -3.422, "structure_is_from": "the Materials Project"}, {"formula": "YPO4", "space_group": "I4_1/amd", "share_of_atoms": 0.167, "formation_energy_eV_per_atom": -3.301, "structure_is_from": "the Materials Project"}], "energy_above_that_mixture_meV_per_atom": 18}, "notes_on_the_results": {"notes": ["Through its 8 O, Y shares edges with 4 Zr and 2 P, and corners with 4 Si. Through their 8 O, Zr1 and Zr4 to Zr6 each share edges with 4 Zr and 2 Si, and corners with 4 Si. Through its 8 O, Zr2 shares edges with 4 Y and 2 Si, and corners with 4 P. Through its 8 O, Zr3 shares edges with 2 Y, 2 Zr and 2 Si, and corners with 2 Si and 2 P. Through their 4 O, Si1, Si3, Si5 and Si6 each share edges with 2 Zr, and corners with 4 Zr. Through its 4 O, Si2 shares edges with 2 Zr, and corners with 4 Y. Through its 4 O, Si4 shares edges with 2 Zr, and corners with 2 Y and 2 Zr. Through its 4 O, P shares edges with 2 Y, and corners with 4 Zr.", "The formation energy is relative to hcp Y (ferromagnetic in r²SCAN, unlike the real metal; the moments lower that metal by about 40 meV per Y atom), ω-Zr (lower in r²SCAN than its usual form), diamond Si, black P (measured enthalpies usually start from red P or else from white P, which lies higher) and O₂ molecules.", "No moments survive from a start with parallel spins.", "Whether the band gap is direct is left open, since the calculated cell is nearly 6 copies of a smaller one, whose bands it folds together."]}, "run_times": {"relaxation_and_ground_state": ["The learned potential PET-MAD, first guess at the structure, which DFT may not use (72 atoms): 31 s on 4 vCPUs (AMD EPYC).", "r²SCAN single point, 2 runs (72 atoms): 25 s (16 k-points, spin-polarised) and 42 s (48 k-points) on 16 vCPUs (AMD EPYC).", "r²SCAN relaxation (72 atoms, 16 k-points, 5 steps): 23 s on 16 vCPUs (Intel Xeon).", "r²SCAN single point with band energies, 2 runs (72 atoms, 16 k-points): 37 s (bands at 9 k-points) and 45 s (bands at 33 k-points) on 16 vCPUs.", "Together these used 48 vCPU-minutes."]}}